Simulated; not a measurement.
{"series": "Core levels after adsorption of Hacac on hydroxylated SiO₂", "what_changes": "its form and face", "about": "These values are gathered from the members' own records, and the series may have further members that aren't given here. A pair of members is compared in the methods that have both. The methods disagree on it if two put it in opposite orders, each by more than any stated margin, and it's otherwise too close to tell if one is within that margin. Signs are counted likewise. A percentage is null where the mean size is within the margin. Agreement between methods doesn't show that they're right.", "quantities": [{"quantity": "O 1s binding energy from the clean face's vacuum level, in eV", "methods_and_checks": ["Plane-wave PAW DFT in VASP 6.6.1, as the difference of total energies with and without a core hole, corrected on a surface for the hole's periodic images. Each functional takes the same structure, which r²SCAN+rVV10 in our DFT code relaxed, mostly from a learned potential's proposal. Each element's binding energies are tied to one measured line, so the functionals' agreement on their size shows little, and it's their changes between members that test them. The runs have a frozen core, and on our test molecules r²SCAN's 2p shifts of Al, Si, P and S were on average 6 to 7% larger than all-electron PySCF's, by up to 0.6 eV, and some metals' were off by as large a share or more. A small shift whose initial- and final-state parts nearly cancel can be off by a larger one. A member with unlike atoms of an element gives the sort that its note names. Unless the quantity names an element, that atom can be of another element from one member to the next, as the one that binds comes first. Outside metals each face has its own zero, its vacuum level, so a change of binding energy between faces includes that of their potentials, and spectra wouldn't show it as it stands. Members can differ in their site and coverage, and their own records have the known errors."], "members": [{"member": "α-cristobalite SiO₂(101) with 4.9 single silanols per nm²", "note": "1s of O in Hacac (which has no bond to the surface), bonded to C; its sort is unchecked against measurements", "r²SCAN": 537.83, "HSE06": 537.79, "PBEsol": 537.91}, {"member": "amorphous SiO₂ with 4.1 OH per nm²", "note": "1s of O in Hacac (which has no bond to the surface), bonded to H and C; its sort is unchecked against measurements", "r²SCAN": 538.79, "HSE06": 538.76, "PBEsol": 538.76}]}, {"quantity": "shift from free Hacac's O bonded to C, in eV", "methods_and_checks": ["Plane-wave PAW DFT in VASP 6.6.1, as the difference of total energies with and without a core hole, corrected on a surface for the hole's periodic images. Each functional takes the same structure, which r²SCAN+rVV10 in our DFT code relaxed, mostly from a learned potential's proposal. Each element's binding energies are tied to one measured line, so the functionals' agreement on their size shows little, and it's their changes between members that test them. The runs have a frozen core, and on our test molecules r²SCAN's 2p shifts of Al, Si, P and S were on average 6 to 7% larger than all-electron PySCF's, by up to 0.6 eV, and some metals' were off by as large a share or more. A small shift whose initial- and final-state parts nearly cancel can be off by a larger one. A member with unlike atoms of an element gives the sort that its note names. Unless the quantity names an element, that atom can be of another element from one member to the next, as the one that binds comes first. Outside metals each face has its own zero, its vacuum level, so a change of binding energy between faces includes that of their potentials, and spectra wouldn't show it as it stands. Members can differ in their site and coverage, and their own records have the known errors."], "members": [{"member": "α-cristobalite SiO₂(101) with 4.9 single silanols per nm²", "note": "1s of O in Hacac (which has no bond to the surface), bonded to C; counted from free Hacac's O bonded to C; its sort is unchecked against measurements", "r²SCAN": 0.62, "HSE06": 0.61, "PBEsol": 0.58}, {"member": "amorphous SiO₂ with 4.1 OH per nm²", "note": "1s of O in Hacac (which has no bond to the surface), bonded to C; counted from free Hacac's O bonded to C; its sort is unchecked against measurements", "r²SCAN": 0.42, "HSE06": 0.4, "PBEsol": 0.36}], "agreement": {"margin": 0.1, "all methods": {"on_each_member's_sign": {"agree": 2, "disagree": 0}, "on_each_pair's_order": {"agree": 1, "disagree": 0}}, "HSE06 against r²SCAN": {"on_each_member's_sign": {"agree": 2, "disagree": 0}, "on_each_pair's_order": {"agree": 1, "disagree": 0}, "mean_difference": -0.015, "mean_absolute_difference_as_percent_of_the_mean_size": 2.9, "mean_absolute_difference_in_changes_between_members_as_percent_of_their_mean_size": 5.0}, "PBEsol against r²SCAN": {"on_each_member's_sign": {"agree": 2, "disagree": 0}, "on_each_pair's_order": {"agree": 1, "disagree": 0}, "mean_difference": -0.05, "mean_absolute_difference_as_percent_of_the_mean_size": 9.6, "mean_absolute_difference_in_changes_between_members_as_percent_of_their_mean_size": 10.0}}}, {"quantity": "C 1s binding energy from the clean face's vacuum level, in eV", "methods_and_checks": ["Plane-wave PAW DFT in VASP 6.6.1, as the difference of total energies with and without a core hole, corrected on a surface for the hole's periodic images. Each functional takes the same structure, which r²SCAN+rVV10 in our DFT code relaxed, mostly from a learned potential's proposal. Each element's binding energies are tied to one measured line, so the functionals' agreement on their size shows little, and it's their changes between members that test them. The runs have a frozen core, and on our test molecules r²SCAN's 2p shifts of Al, Si, P and S were on average 6 to 7% larger than all-electron PySCF's, by up to 0.6 eV, and some metals' were off by as large a share or more. A small shift whose initial- and final-state parts nearly cancel can be off by a larger one. A member with unlike atoms of an element gives the sort that its note names. Unless the quantity names an element, that atom can be of another element from one member to the next, as the one that binds comes first. Outside metals each face has its own zero, its vacuum level, so a change of binding energy between faces includes that of their potentials, and spectra wouldn't show it as it stands. Members can differ in their site and coverage, and their own records have the known errors."], "members": [{"member": "α-cristobalite SiO₂(101) with 4.9 single silanols per nm²", "note": "1s of C in Hacac (which has no bond to the surface), bonded to O and 2 C; its sort is unchecked against measurements", "r²SCAN": 293.19, "HSE06": 293.41, "PBEsol": 293.11}, {"member": "amorphous SiO₂ with 4.1 OH per nm²", "note": "1s of C in Hacac (which has no bond to the surface), bonded to O and 2 C; its sort is unchecked against measurements", "r²SCAN": 292.95, "HSE06": 293.15, "PBEsol": 292.85}], "agreement": {"margin": 0.1, "all methods": {"on_each_member's_sign": {"agree": 2, "disagree": 0}, "on_each_pair's_order": {"agree": 1, "disagree": 0}}, "HSE06 against r²SCAN": {"on_each_member's_sign": {"agree": 2, "disagree": 0}, "on_each_pair's_order": {"agree": 1, "disagree": 0}, "mean_difference": 0.21, "mean_absolute_difference_as_percent_of_the_mean_size": 0.1, "mean_absolute_difference_in_changes_between_members_as_percent_of_their_mean_size": 8.3}, "PBEsol against r²SCAN": {"on_each_member's_sign": {"agree": 2, "disagree": 0}, "on_each_pair's_order": {"agree": 1, "disagree": 0}, "mean_difference": -0.09, "mean_absolute_difference_as_percent_of_the_mean_size": 0.0, "mean_absolute_difference_in_changes_between_members_as_percent_of_their_mean_size": 8.3}}}, {"quantity": "shift from free Hacac's C bonded to O and 2 C, in eV", "methods_and_checks": ["Plane-wave PAW DFT in VASP 6.6.1, as the difference of total energies with and without a core hole, corrected on a surface for the hole's periodic images. Each functional takes the same structure, which r²SCAN+rVV10 in our DFT code relaxed, mostly from a learned potential's proposal. Each element's binding energies are tied to one measured line, so the functionals' agreement on their size shows little, and it's their changes between members that test them. The runs have a frozen core, and on our test molecules r²SCAN's 2p shifts of Al, Si, P and S were on average 6 to 7% larger than all-electron PySCF's, by up to 0.6 eV, and some metals' were off by as large a share or more. A small shift whose initial- and final-state parts nearly cancel can be off by a larger one. A member with unlike atoms of an element gives the sort that its note names. Unless the quantity names an element, that atom can be of another element from one member to the next, as the one that binds comes first. Outside metals each face has its own zero, its vacuum level, so a change of binding energy between faces includes that of their potentials, and spectra wouldn't show it as it stands. Members can differ in their site and coverage, and their own records have the known errors."], "members": [{"member": "α-cristobalite SiO₂(101) with 4.9 single silanols per nm²", "note": "1s of C in Hacac (which has no bond to the surface), bonded to O and 2 C; counted from free Hacac's C bonded to O and 2 C (the mean of 2 such atoms, at 292.87 eV in r²SCAN); its sort is unchecked against measurements", "r²SCAN": 0.32, "HSE06": 0.36, "PBEsol": 0.26}, {"member": "amorphous SiO₂ with 4.1 OH per nm²", "note": "1s of C in Hacac (which has no bond to the surface), bonded to O and 2 C; counted from free Hacac's C bonded to O and 2 C (the mean of 2 such atoms, at 292.87 eV in r²SCAN); its sort is unchecked against measurements", "r²SCAN": 0.08, "HSE06": 0.11, "PBEsol": 0.0}], "agreement": {"margin": 0.1, "all methods": {"on_each_member's_sign": {"agree": 1, "disagree": 0, "too_close_to_tell": 1}, "on_each_pair's_order": {"agree": 1, "disagree": 0}}, "HSE06 against r²SCAN": {"on_each_member's_sign": {"agree": 1, "disagree": 0, "too_close_to_tell": 1}, "on_each_pair's_order": {"agree": 1, "disagree": 0}, "mean_difference": 0.035, "mean_absolute_difference_as_percent_of_the_mean_size": 17.5, "mean_absolute_difference_in_changes_between_members_as_percent_of_their_mean_size": 4.2}, "PBEsol against r²SCAN": {"on_each_member's_sign": {"agree": 1, "disagree": 0, "too_close_to_tell": 1}, "on_each_pair's_order": {"agree": 1, "disagree": 0}, "mean_difference": -0.07, "mean_absolute_difference_as_percent_of_the_mean_size": 35.0, "mean_absolute_difference_in_changes_between_members_as_percent_of_their_mean_size": 8.3}}}, {"quantity": "shift from free Hacac's O bonded to H and C, in eV", "methods_and_checks": ["Plane-wave PAW DFT in VASP 6.6.1, as the difference of total energies with and without a core hole, corrected on a surface for the hole's periodic images. Each functional takes the same structure, which r²SCAN+rVV10 in our DFT code relaxed, mostly from a learned potential's proposal. Each element's binding energies are tied to one measured line, so the functionals' agreement on their size shows little, and it's their changes between members that test them. The runs have a frozen core, and on our test molecules r²SCAN's 2p shifts of Al, Si, P and S were on average 6 to 7% larger than all-electron PySCF's, by up to 0.6 eV, and some metals' were off by as large a share or more. A small shift whose initial- and final-state parts nearly cancel can be off by a larger one. A member with unlike atoms of an element gives the sort that its note names. Unless the quantity names an element, that atom can be of another element from one member to the next, as the one that binds comes first. Outside metals each face has its own zero, its vacuum level, so a change of binding energy between faces includes that of their potentials, and spectra wouldn't show it as it stands. Members can differ in their site and coverage, and their own records have the known errors."], "members": [{"member": "α-cristobalite SiO₂(101) with 4.9 single silanols per nm²", "note": "1s of O in Hacac (which has no bond to the surface), bonded to H and C; counted from free Hacac's O bonded to H and C; its sort is unchecked against measurements", "r²SCAN": 0.54, "HSE06": 0.54, "PBEsol": 0.51}, {"member": "amorphous SiO₂ with 4.1 OH per nm²", "note": "1s of O in Hacac (which has no bond to the surface), bonded to H and C; counted from free Hacac's O bonded to H and C; its sort is unchecked against measurements", "r²SCAN": 0.11, "HSE06": 0.09, "PBEsol": 0.04}], "agreement": {"margin": 0.1, "all methods": {"on_each_member's_sign": {"agree": 1, "disagree": 0, "too_close_to_tell": 1}, "on_each_pair's_order": {"agree": 1, "disagree": 0}}, "HSE06 against r²SCAN": {"on_each_member's_sign": {"agree": 1, "disagree": 0, "too_close_to_tell": 1}, "on_each_pair's_order": {"agree": 1, "disagree": 0}, "mean_difference": -0.01, "mean_absolute_difference_as_percent_of_the_mean_size": 3.1, "mean_absolute_difference_in_changes_between_members_as_percent_of_their_mean_size": 4.7}, "PBEsol against r²SCAN": {"on_each_member's_sign": {"agree": 1, "disagree": 0, "too_close_to_tell": 1}, "on_each_pair's_order": {"agree": 1, "disagree": 0}, "mean_difference": -0.05, "mean_absolute_difference_as_percent_of_the_mean_size": 15.4, "mean_absolute_difference_in_changes_between_members_as_percent_of_their_mean_size": 9.3}}}, {"quantity": "shift from free Hacac's C bonded to 3 H and C, in eV", "methods_and_checks": ["Plane-wave PAW DFT in VASP 6.6.1, as the difference of total energies with and without a core hole, corrected on a surface for the hole's periodic images. Each functional takes the same structure, which r²SCAN+rVV10 in our DFT code relaxed, mostly from a learned potential's proposal. Each element's binding energies are tied to one measured line, so the functionals' agreement on their size shows little, and it's their changes between members that test them. The runs have a frozen core, and on our test molecules r²SCAN's 2p shifts of Al, Si, P and S were on average 6 to 7% larger than all-electron PySCF's, by up to 0.6 eV, and some metals' were off by as large a share or more. A small shift whose initial- and final-state parts nearly cancel can be off by a larger one. A member with unlike atoms of an element gives the sort that its note names. Unless the quantity names an element, that atom can be of another element from one member to the next, as the one that binds comes first. Outside metals each face has its own zero, its vacuum level, so a change of binding energy between faces includes that of their potentials, and spectra wouldn't show it as it stands. Members can differ in their site and coverage, and their own records have the known errors."], "members": [{"member": "α-cristobalite SiO₂(101) with 4.9 single silanols per nm²", "note": "1s of C in Hacac (which has no bond to the surface), bonded to 3 H and C; counted from free Hacac's C bonded to 3 H and C (the one at 290.88 eV in r²SCAN, 1.50 Å from its heavy neighbour); its sort is unchecked against measurements. Of its like atoms that share a line, only the one with the hole gives the shift. They differ in the gas, so a step to another member can include a change of atom.", "r²SCAN": -0.02, "HSE06": -0.03, "PBEsol": -0.08}, {"member": "amorphous SiO₂ with 4.1 OH per nm²", "note": "1s of C in Hacac (which has no bond to the surface), bonded to 3 H and C; counted from free Hacac's C bonded to 3 H and C (the one at 290.88 eV in r²SCAN, 1.50 Å from its heavy neighbour); its sort is unchecked against measurements. Of its like atoms that share a line, only the one with the hole gives the shift. They differ in the gas, so a step to another member can include a change of atom.", "r²SCAN": -0.25, "HSE06": -0.27, "PBEsol": -0.32}], "agreement": {"margin": 0.1, "all methods": {"on_each_member's_sign": {"agree": 1, "disagree": 0, "too_close_to_tell": 1}, "on_each_pair's_order": {"agree": 1, "disagree": 0}}, "HSE06 against r²SCAN": {"on_each_member's_sign": {"agree": 1, "disagree": 0, "too_close_to_tell": 1}, "on_each_pair's_order": {"agree": 1, "disagree": 0}, "mean_difference": -0.015, "mean_absolute_difference_as_percent_of_the_mean_size": 11.1, "mean_absolute_difference_in_changes_between_members_as_percent_of_their_mean_size": 4.3}, "PBEsol against r²SCAN": {"on_each_member's_sign": {"agree": 1, "disagree": 0, "too_close_to_tell": 1}, "on_each_pair's_order": {"agree": 1, "disagree": 0}, "mean_difference": -0.065, "mean_absolute_difference_as_percent_of_the_mean_size": 48.1, "mean_absolute_difference_in_changes_between_members_as_percent_of_their_mean_size": 4.3}}}, {"quantity": "shift from free Hacac's C bonded to H and 2 C, in eV", "methods_and_checks": ["Plane-wave PAW DFT in VASP 6.6.1, as the difference of total energies with and without a core hole, corrected on a surface for the hole's periodic images. Each functional takes the same structure, which r²SCAN+rVV10 in our DFT code relaxed, mostly from a learned potential's proposal. Each element's binding energies are tied to one measured line, so the functionals' agreement on their size shows little, and it's their changes between members that test them. The runs have a frozen core, and on our test molecules r²SCAN's 2p shifts of Al, Si, P and S were on average 6 to 7% larger than all-electron PySCF's, by up to 0.6 eV, and some metals' were off by as large a share or more. A small shift whose initial- and final-state parts nearly cancel can be off by a larger one. A member with unlike atoms of an element gives the sort that its note names. Unless the quantity names an element, that atom can be of another element from one member to the next, as the one that binds comes first. Outside metals each face has its own zero, its vacuum level, so a change of binding energy between faces includes that of their potentials, and spectra wouldn't show it as it stands. Members can differ in their site and coverage, and their own records have the known errors."], "members": [{"member": "α-cristobalite SiO₂(101) with 4.9 single silanols per nm²", "note": "1s of C in Hacac (which has no bond to the surface), bonded to H and 2 C; counted from free Hacac's C bonded to H and 2 C; its sort is unchecked against measurements", "r²SCAN": 0.18, "HSE06": 0.18, "PBEsol": 0.14}, {"member": "amorphous SiO₂ with 4.1 OH per nm²", "note": "1s of C in Hacac (which has no bond to the surface), bonded to H and 2 C; counted from free Hacac's C bonded to H and 2 C; its sort is unchecked against measurements", "r²SCAN": -0.08, "HSE06": -0.09, "PBEsol": -0.15}], "agreement": {"margin": 0.1, "all methods": {"on_each_member's_sign": {"agree": 1, "disagree": 0, "too_close_to_tell": 1}, "on_each_pair's_order": {"agree": 1, "disagree": 0}}, "HSE06 against r²SCAN": {"on_each_member's_sign": {"agree": 1, "disagree": 0, "too_close_to_tell": 1}, "on_each_pair's_order": {"agree": 1, "disagree": 0}, "mean_difference": -0.005, "mean_absolute_difference_as_percent_of_the_mean_size": 3.8, "mean_absolute_difference_in_changes_between_members_as_percent_of_their_mean_size": 3.8}, "PBEsol against r²SCAN": {"on_each_member's_sign": {"agree": 1, "disagree": 0, "too_close_to_tell": 1}, "on_each_pair's_order": {"agree": 1, "disagree": 0}, "mean_difference": -0.055, "mean_absolute_difference_as_percent_of_the_mean_size": 42.3, "mean_absolute_difference_in_changes_between_members_as_percent_of_their_mean_size": 11.5}}}]}